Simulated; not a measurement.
{"formula": "BaP3", "space_group": "C2/m", "property": "relaxed structure and formation energy", "method": {"name": "r²SCAN", "program": "dft", "known_error": "On compounds other than oxides and halides in our tests, it missed measured formation enthalpies by 0.06 eV per atom and volumes by 1.6% on average. Its competing phases and elements may have used any of our builds. Put on one zero, their energies agreed within 0.13 meV per atom in nine of ten, but about one magnetic run in fifty ended in another state."}, "notes": ["A learned potential took the relaxation's first steps, and DFT finished it. No distortion of lower symmetry was looked for, except any that an order of spins or orbitals brings, so the crystal may be unstable against one.", "The hull is built from a list of measured and predicted phases of these elements, in the same method. Most of those were relaxed by a learned potential and then loosely by DFT, which in a few left the potential's cell as it was.", "A label such as Ba1 counts that element's sites, in the structure's order.", "A crystal with this formula and space group has been made, but this one began from another, predicted structure, and needn't have the same arrangement of atoms.", "The formation energy is relative to bcc Ba and black P (measured enthalpies usually start from red P or else from white P, which lies higher)."], "caution": "Some of these results are doubtful; see the notes after them.", "structure": {"cell": {"a": 12.009, "b": 7.548, "c": 8.969, "beta": 102.49}, "sites": [["Ba", "4i", 0.0421, 0, 0.2432], ["Ba", "4i", 0.2888, 0, 0.7233], ["P", "4i", 0.3335, 0, 0.3405], ["P", "4i", 0.4082, 0, 0.1311], ["P", "8j", 0.093, 0.2687, 0.5267], ["P", "8j", 0.1547, 0.2492, 0.9811]], "relaxed_in": "r²SCAN", "before_relaxation": {"source": "a guess, made by putting other elements into another crystal's structure, and relaxing or resizing it with learned potentials", "space_group": "C2/m", "cell": {"a": 11.978, "b": 7.551, "c": 8.98, "beta": 102.7}, "sites": [["Ba", "4i", 0.0432, 0, 0.2431], ["Ba", "4i", 0.2907, 0, 0.7253], ["P", "4i", 0.3343, 0, 0.3431], ["P", "4i", 0.4077, 0, 0.1315], ["P", "8j", 0.0935, 0.2679, 0.5276], ["P", "8j", 0.1541, 0.2491, 0.9797]]}}, "values": {"formation_energy_eV_per_atom": -0.826, "energy_above_hull_meV_per_atom": 11, "cohesive_energy_eV_per_atom": 3.87, "band_gap_eV": 0.57, "gap_is_direct": false, "least_direct_gap_eV": 0.7, "density_g_per_cm3": 3.85, "volume_Å3_per_atom": 24.81, "magnetic_order": "none", "dimensions_of_bonding": 3, "is_polar": false, "nearest_neighbours_Å": {"P–P": 2.18, "Ba–P": 3.21}, "neighbours": {"Ba1": "9 P at 3.21 to 3.53 Å [2 more P at 4.14 Å]", "Ba2": "11 P at 3.21 to 3.63 Å [2 more P at 4.05 Å]", "P1": "3 P (2 at 2.19 and 1 at 2.25 Å) and 2 Ba at 3.42 and 3.59 Å", "P2": "3 P (2 at 2.20 and 1 at 2.25 Å) and 2 Ba at 3.59 and 3.63 Å", "P3": "2 P at 2.18 and 2.19 Å (113° apart) and 4 Ba at 3.21 to 3.53 Å", "P4": "2 P at 2.20 and 2.24 Å (108° apart) and 4 Ba at 3.21 to 3.62 Å"}, "lowest_mixture_of_other_formulas": [{"formula": "Ba3P14", "space_group": "P2_1/c", "share_of_atoms": 0.531, "formation_energy_eV_per_atom": -0.629, "structure_is_from": "the Materials Project"}, {"formula": "BaP2", "space_group": "P2_1/c", "share_of_atoms": 0.469, "formation_energy_eV_per_atom": -1.002, "structure_is_from": "the Materials Project"}], "energy_above_that_mixture_meV_per_atom": -23}, "notes_on_the_results": {"notes": ["With a gap as narrow as this crystal's, r²SCAN can put the wrong valley lowest, as it does in Ge.", "Through its 9 P, Ba1 shares faces with 4 Ba, edges with 3 Ba, and corners with 4 Ba. Through its 11 P, Ba2 shares faces with 2 Ba, edges with 8 Ba, and corners with 4 Ba.", "The crystal lies 11 meV per atom above another structure of this formula, one from the Materials Project in space group C2/m too but with its atoms arranged differently. That structure has a formation energy of −0.837 eV per atom and 25.0 Å³ per atom, and is listed with 8 atoms in its primitive cell. On its own mesh of k-points, that structure's gap is 0.9 eV in r²SCAN (a full calculation, which looks between those k-points, may find it up to 1 eV narrower, or closed).", "The relaxed crystal is itself among the listed phases.", "No moments survive from a start with parallel spins.", "The band gap is indirect, from the zone-boundary point k = (0, 0, 0.5) to Γ. The least direct gap lies at Γ. Here k is in the reciprocal axes of the conventional cell.", "At its size, the gap in r²SCAN is typically 20 to 40% too narrow, by our tests, and can be under half the real one."]}, "run_times": {"relaxation_and_ground_state": ["The learned potential PET-MAD, first guess at the structure, which DFT may not use (16 atoms): 13 s on 4 vCPUs (AMD EPYC).", "r²SCAN single point (16 atoms, 24 k-points, spin-polarised): 13 s on 4 vCPUs (AMD EPYC).", "r²SCAN single point (16 atoms, 108 k-points): 7 s on 16 vCPUs (AMD EPYC).", "r²SCAN relaxation (16 atoms, 48 k-points, 8 steps): 15 s on 16 vCPUs (AMD EPYC).", "r²SCAN single point with band energies, 3 runs (16 atoms, 72 k-points): from 6 s (bands at 10 k-points) to 11 s (bands at 86 k-points) on 16 vCPUs (AMD EPYC), summing to 24 s.", "Together these used 14 vCPU-minutes."]}}